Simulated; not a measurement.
{"formula": "Ba2CuTeO6", "space_group": "C2/m", "property": "magnetic ordering temperature, exchange couplings and magnons", "method": {"name": "r²SCAN fit to collinear orders' energies, with a classical Monte Carlo", "program": "The DFT code and UppASD 6.0.2", "known_error": "On insulators in our tests, it came within a quarter of the measured ordering temperature for 8 of 17, and was mostly too high."}, "notes": ["The couplings are from the energies of collinear orders, with the relaxed crystal held. 16 runs were made, in cells of up to 40 atoms. The k-meshes have 16 to 32 points.", "The Curie–Weiss temperature is much rougher than an ordering temperature, and can have the wrong sign where couplings compete.", "With the same couplings, quantum spins S would have mean-field and Curie–Weiss temperatures (S + 1)/S times as large as these classical ones.", "The values leave out spin–orbit coupling.", "The remaining notes are on the crystal's structure and ground state.", "r²SCAN can choose the wrong magnetic order, or give one to a crystal that really has none."], "caution": "Some of these results are doubtful; see the notes after them.", "structure": {"cell": {"a": 10.268, "b": 5.73, "c": 10.152, "beta": 107.94}, "sites": [["Ba", "4i", 0.1287, 0, 0.3776], ["Ba", "4i", 0.2847, 0, 0.8532], ["Cu", "4i", 0.4058, 0, 0.2155], ["Te", "2a", 0, 0, 0], ["Te", "2d", 0, 0.5, 0.5], ["O", "4i", 0.1797, 0, 0.1305], ["O", "4i", 0.3632, 0, 0.5939], ["O", "8j", 0.0576, 0.2412, 0.8944], ["O", "8j", 0.1026, 0.2718, 0.6329]], "relaxed_in": "r²SCAN", "starting_structure": "a calculated one from the Open Quantum Materials Database"}, "values": {"neel_temperature_K": null}, "ground_state": {"method": "r²SCAN", "program": "dft", "energy_above_hull_meV_per_atom": 0, "magnetic_order": "antiferromagnetic"}, "notes_on_the_results": {"notes": ["This fit gave KCuF₃ five times its measured temperature, so with spins on Cu none of the figures below is given as a value.", "They are fitted to E = −Σ J e·e over pairs of unit vectors, so a positive J favours parallel spins. There are 7 couplings, out to 7.9 Å, which take in those of longer bonds. Of the couplings, 1 is too small to tell from none, and taken as none. The fit misses the energies by 0.08 meV per spin, where those energies span 23 meV per spin. The spins are Cu 1.0 μB, by the orders' net moments.", "The chief couplings in meV, each with the first atom's number of such neighbours and how their spins lie: Cu–Cu −4.67 (1 at 5.30 Å, opposed), +1.83 (2 at 5.38 Å, half opposed), −4.41 (1 at 5.50 Å, opposed), −4.57 (2 at 5.73 Å, opposed), +1.39 (4 at 5.88 Å, half opposed), +0.07 (2 at 7.81 Å, parallel).", "All of one atom's couplings add up to: Cu +18.4 meV. In such a sum each counts as positive where it favours this order. In the model, parallel spins lie 14 meV per spin above this order, with the structure held.", "Cooled in UppASD, the model ends in a spiral or canted state, 0.02 meV per spin below this order. That gain is 0.2% of the cooled state's energy. In that state the Cu–Cu pairs at 5.88 Å that are opposed in this order have a mean cosine of −0.09, and the Cu–Cu pairs at 5.88 Å that are parallel in this order have a mean cosine of +0.17. The gain is under twice what the fit misses its own energies by, so it doesn't show which state is really lower.", "In a classical Monte Carlo (UppASD) the cooled state orders at 31 K, against 71 K in mean field. That state isn't the collinear order that was calculated, but is nearly level with it and has no net moment either. Its layers or chains are hardly coupled, or their couplings cancel, and a lone layer or chain of such spins never quite orders. So the Monte Carlo's figure is only an estimate: the temperature at which the order spreads across the finite sample that was simulated, or across one of its layers. Whether and where the real crystal orders would depend on its anisotropy and on quantum fluctuations, which are left out. The Curie–Weiss temperature is −34 K.", "The remaining notes are on the crystal's structure and ground state.", "Without a U, the gap in r²SCAN of a compound with moments on an open d shell can be several times too narrow."]}, "run_times": {"this_property": ["r²SCAN single point, 14 runs (40 atoms, 16 k-points, spin-polarised): 28 to 82 s each on 16 vCPUs, summing to 9.2 min.", "r²SCAN single point, 2 runs (20 atoms, 32 k-points, spin-polarised): 42 to 64 s each on 4 vCPUs (AMD EPYC).", "UppASD, classical Heisenberg Monte Carlo temperature scan with the model's ground state and spin waves (4 spins and 24 couplings per cell, supercells of some thousands of spins): 99 s on 16 vCPUs (Intel Xeon).", "Together these used 3.0 vCPU-hours."]}}